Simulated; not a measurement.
{"material": "amorphous SiO₂/largely crystalline HfO₂ with an oxide layer of Gd, at 3.6×10¹⁴ cations/cm²", "family": "thinner and thicker dipole layers between amorphous silica and largely crystalline hafnia", "design": {"dopant": "Gd", "codopant": null, "share": 50, "cations": 4}, "added_cations_1e14_per_cm2": {"Gd": 3.63}, "method": "Learned potentials made this structure. NEP89 quenched the two films, and PET-MAD relaxed them, and then, with every mass set to 25 u, melted the middle of the stack at 5000 K, held it at 3200 K for 4.5 ps, cooled it to 1400 K in 9 ps and then to 100 K, and relaxed it. r²SCAN in VASP at 420 eV (PAW, Γ point, dipole correction) then relaxed it for up to 12 steps, towards 0.12 eV/Å. Atoms tagged 0 stayed where the potentials put them, and those tagged 2 moved as one body. A threshold shift is the vacuum step of a blank, which is the same stack with a layer of HfO₂, less this stack's. The learned potential is poor for open 4f shells, so it melted Y in place of Gd, and only the DFT relaxation tells the two apart. There Gd is trivalent, with its 4f electrons held in the core, so their levels are left out of the gap. Our DFT code has no PAW file of Eu, Gd or Yb with 4f in the core, so VASP calculated these cells. The undoped ones are our DFT code's. The blank's layer has as many cations as this one. What HSE06 adds to the blank is taken from a blank with eight. No cell was tested for whether bonds still join the silica to the hafnia.", "check_against_measurements": "At this dose the method failed its check. With La, Al and Y, mean shifts from the blank were 0.165 V off, where predicting no shift gives 0.166, though the three came out in the measured order. From the stack with no layer, which wasn't the check's zero, they were 0.05 V off. The measured values were interpolated or scaled from other doses, and the other elements and quantities are unchecked at this one. Measured with Gd alone, in other stacks: about −0.35 V from a cap of unknown dose, though +0.11 V without the gate's silicon overlayer (Caraveo-Frescas et al., Applied Physics Letters, 2012).", "limits": "There is no silicon channel, gate metal or fixed charge, and the layer was put at the interface by hand. The potentials have no explicit long-range electrostatics. PET-MAD's energies favour large dipoles more than r²SCAN's do, so it probably exaggerates differences between layers. The slab's free faces can set its gap. The melt's height is fixed by an assumed volume for each oxide, which the added thickness mostly repeats.", "note": "This is one small glass. Its step scatters from glass to glass by 0.6 to 1.2 V, depending on the layer, so only the mean of many is a prediction. A state's shares are of its weight inside VASP's PAW spheres, and another division would give other shares.", "zero_of_the_shifts": "The blank only adds HfO₂ to HfO₂, which should shift nothing, yet its vacuum step lies 0.21 ± 0.05 V from that of the stack with no layer, for an unknown cause. So the zero of these shifts is unsure by about that much, and those from the blank were mostly more negative than the measured ones.", "threshold_shift_of_all_cells_V": {"mean": -0.266, "standard_error": 0.08, "cells": 127, "mean_from_the_stack_with_no_layer": -0.051}, "r2SCAN": {"vacuum_step_hafnia_less_silica_eV": -1.853, "slab_gap_eV": 3.61, "highest_filled_state_shares": {"O": 0.89, "Si": 0.0, "Hf": 0.05, "Gd": 0.06}, "lowest_empty_state_shares": {"O": 0.21, "Si": 0.0, "Hf": 0.62, "Gd": 0.17}, "threshold_shift_V": -0.041, "largest_force_left_eV_per_angstrom": 0.317, "dopants": {"Gd": {"effective_coordination_number": 4.95, "oxygen_bond_angstrom": 2.268, "share_of_its_oxygens_on_Si": 0.4, "share_of_its_oxygens_on_Hf": 0.7}}, "Si_O_Si_bridges": 44, "oxygens_on_one_Si": 8, "O_O_bonds": 0}, "structure_from_the_learned_potentials": {"cell_angstrom": [10.5, 10.5, 27.0], "elements": "O O O Si O Si O Si O O O Si Si O Si O Si O O Si O O O Si Si O O O Si Si O Si O Si O Si O Si O Si O O Si O Si O O O O Si O O O O O O O O O O Si O Si O Si O O O O O Si O O O O O Hf O Hf Hf Hf Hf O O O O Hf O O Hf O O Hf O O Hf O O Hf O O O Hf O O O O Hf O Hf Hf O O O Hf O Hf O Hf O Hf O O Hf O O O O O O O O O O Hf Hf O Hf O Hf O O Hf O O Gd O O O Gd O Gd O Gd", "tags": "0001011001011100000101101101110001101010100110110100101011000011010100011111211122112121222222122211211121212212221112121112222121121121221221121111111111", "positions_angstrom": [[5.747, 2.725, 7.35], [1.735, 3.892, 5.382], [0.318, 4.396, 7.528], [6.275, 3.027, 8.848], [6.294, 5.914, 7.21], [4.883, 5.171, 12.735], [2.249, 3.977, 9.53], [0.259, 4.372, 5.901], [9.318, 0.576, 5.12], [8.752, 5.919, 11.891], [5.131, 6.697, 5.115], [0.718, 7.998, 11.702], [1.034, 4.871, 8.904], [3.227, 2.217, 11.324], [8.843, 1.992, 5.78], [10.344, 5.91, 5.498], [7.461, 5.685, 8.312], [9.013, 8.357, 5.76], [1.593, 8.544, 7.484], [6.256, 9.224, 11.24], [6.5, 4.325, 5.16], [5.571, 8.957, 9.751], [0.523, 8.267, 10.09], [5.953, 2.95, 5.761], [1.651, 7.905, 8.967], [7.019, 7.827, 11.855], [3.918, 0.04, 8.347], [10.27, 4.998, 9.922], [10.229, 5.238, 11.515], [4.282, 8.961, 8.747], [9.634, 3.344, 5.29], [9.035, 6.769, 5.962], [1.346, 0.962, 8.152], [3.522, 3.539, 10.478], [5.01, 3.959, 13.83], [6.416, 5.857, 5.581], [9.02, 9.485, 14.714], [2.049, 9.017, 6.002], [6.99, 1.792, 9.602], [10.226, 0.905, 8.183], [7.238, 6.475, 9.682], [4.352, 7.884, 7.453], [3.193, 3.701, 6.11], [1.673, 6.332, 8.694], [7.29, 6.331, 11.263], [0.735, 9.336, 5.144], [3.051, 8.39, 9.631], [6.269, 5.257, 11.858], [9.304, 1.963, 7.349], [8.172, 1.115, 10.493], [8.743, 6.346, 7.535], [9.842, 10.011, 7.456], [8.942, 3.154, 14.122], [4.4, 3.028, 5.197], [7.518, 10.221, 11.016], [3.531, 5.275, 6.591], [4.948, 3.535, 9.648], [3.701, 4.66, 11.704], [7.236, 1.981, 5.445], [2.794, 10.474, 6.109], [9.833, 9.723, 5.856], [7.792, 6.409, 5.007], [9.666, 2.569, 12.841], [8.559, 2.016, 11.778], [3.943, 6.858, 6.217], [9.575, 0.908, 9.674], [7.516, 4.09, 8.63], [10.497, 3.801, 12.163], [2.828, 7.73, 5.404], [3.059, 2.506, 7.232], [2.815, 0.906, 7.462], [5.214, 9.596, 12.398], [7.055, 0.092, 16.825], [8.97, 8.132, 18.302], [0.218, 3.287, 16.426], [1.947, 0.494, 18.044], [0.333, 5.716, 21.563], [2.234, 9.8, 14.699], [9.032, 4.335, 15.724], [0.269, 1.766, 17.795], [2.084, 8.381, 20.458], [7.332, 5.717, 21.563], [1.971, 8.777, 12.312], [9.111, 2.926, 18.433], [7.333, 6.969, 19.979], [0.277, 0.294, 16.101], [9.082, 8.38, 20.461], [5.535, 2.59, 18.214], [7.33, 4.245, 20.175], [5.579, 3.13, 20.465], [0.331, 9.496, 20.175], [9.08, 4.569, 21.99], [7.333, 0.465, 21.569], [7.33, 1.719, 19.987], [3.93, 8.083, 16.117], [0.332, 0.464, 21.569], [5.586, 9.818, 21.99], [2.082, 4.567, 21.993], [0.328, 10.074, 14.002], [1.825, 5.691, 17.63], [7.335, 9.498, 20.172], [5.581, 8.193, 18.316], [7.393, 6.594, 17.657], [7.48, 2.977, 16.33], [5.577, 1.761, 21.942], [7.28, 5.541, 15.82], [2.08, 7.009, 21.931], [0.259, 6.864, 17.899], [5.582, 7.012, 21.933], [3.831, 5.717, 21.561], [2.136, 4.106, 16.254], [3.828, 4.244, 20.173], [9.08, 9.816, 21.993], [9.083, 1.759, 21.942], [2.096, 9.516, 16.724], [3.765, 5.339, 16.204], [5.623, 9.191, 16.691], [2.079, 1.757, 21.944], [9.04, 9.533, 16.739], [5.579, 4.571, 21.987], [3.681, 1.701, 17.867], [5.624, 5.656, 17.912], [0.227, 1.344, 13.178], [2.08, 3.127, 20.468], [0.332, 6.968, 19.978], [3.832, 6.97, 19.978], [2.084, 9.815, 21.988], [7.349, 8.084, 16.173], [9.084, 7.01, 21.935], [4.138, 0.02, 16.877], [2.214, 8.14, 18.295], [0.332, 1.717, 19.986], [9.176, 0.49, 18.084], [4.564, 6.593, 13.359], [9.08, 3.129, 20.467], [3.79, 6.653, 17.701], [3.829, 1.718, 19.986], [5.585, 8.381, 20.459], [2.105, 2.989, 18.264], [3.834, 0.464, 21.568], [3.836, 9.497, 20.175], [9.204, 5.622, 17.597], [7.493, 1.796, 17.88], [0.332, 4.244, 20.176], [9.738, 5.946, 14.801], [3.188, 2.736, 13.432], [3.593, 2.635, 16.04], [10.029, 8.563, 12.673], [0.808, 6.374, 11.915], [8.513, 7.409, 14.046], [1.911, 4.029, 14.342], [5.596, 4.138, 16.095], [0.346, 8.299, 16.492], [3.7, 8.505, 13.49]]}, "structure_after_r2SCAN": {"cell_angstrom": [10.5, 10.5, 27.0], "elements": "O O O Si O Si O Si O O O Si Si O Si O Si O O Si O O O Si Si O O O Si Si O Si O Si O Si O Si O Si O O Si O Si O O O O Si O O O O O O O O O O Si O Si O Si O O O O O Si O O O O O Hf O Hf Hf Hf Hf O O O O Hf O O Hf O O Hf O O Hf O O Hf O O O Hf O O O O Hf O Hf Hf O O O Hf O Hf O Hf O Hf O O Hf O O O O O O O O O O Hf Hf O Hf O Hf O O Hf O O Gd O O O Gd O Gd O Gd", "tags": "0001011001011100000101101101110001101010100110110100101011000011010100011111211122112121222222122211211121212212221112121112222121121121221221121111111111", "positions_angstrom": [[5.747, 2.725, 7.35], [1.735, 3.892, 5.382], [0.318, 4.396, 7.528], [6.263, 3.037, 8.841], [6.294, 5.914, 7.21], [4.679, 5.286, 12.52], [2.178, 3.925, 9.439], [0.259, 4.372, 5.901], [9.318, 0.576, 5.12], [8.685, 5.966, 11.852], [5.131, 6.697, 5.115], [0.512, 8.123, 11.626], [1.02, 4.904, 8.882], [3.234, 2.416, 11.366], [8.843, 1.992, 5.78], [10.344, 5.91, 5.498], [7.461, 5.685, 8.312], [9.013, 8.357, 5.76], [1.593, 8.544, 7.484], [6.241, 9.271, 11.197], [6.5, 4.325, 5.16], [5.584, 8.974, 9.714], [0.501, 8.339, 10.009], [5.953, 2.95, 5.761], [1.669, 7.913, 8.957], [6.958, 7.869, 11.815], [3.918, 0.04, 8.347], [10.247, 5.15, 9.862], [10.175, 5.359, 11.457], [4.283, 8.966, 8.733], [9.634, 3.344, 5.29], [9.035, 6.769, 5.962], [1.346, 0.962, 8.152], [3.487, 3.658, 10.399], [4.692, 4.056, 13.585], [6.416, 5.857, 5.581], [8.886, 9.831, 14.447], [2.049, 9.017, 6.002], [6.977, 1.786, 9.561], [10.226, 0.905, 8.183], [7.206, 6.501, 9.656], [4.352, 7.884, 7.453], [3.193, 3.701, 6.11], [1.721, 6.34, 8.696], [7.22, 6.36, 11.239], [0.735, 9.336, 5.144], [3.056, 8.409, 9.65], [6.193, 5.315, 11.849], [9.304, 1.963, 7.349], [8.158, 1.147, 10.47], [8.743, 6.346, 7.535], [9.842, 10.011, 7.456], [8.915, 3.403, 14.0], [4.4, 3.028, 5.197], [7.501, 10.265, 11.012], [3.531, 5.275, 6.591], [4.932, 3.543, 9.606], [3.627, 5.022, 11.308], [7.236, 1.981, 5.445], [2.794, 10.474, 6.109], [9.833, 9.723, 5.856], [7.792, 6.409, 5.007], [9.612, 2.725, 12.747], [8.505, 2.102, 11.728], [3.943, 6.858, 6.217], [9.572, 0.914, 9.675], [7.516, 4.09, 8.63], [10.466, 3.901, 12.025], [2.828, 7.73, 5.404], [3.059, 2.506, 7.232], [2.815, 0.906, 7.462], [5.162, 9.643, 12.33], [6.908, 0.504, 16.499], [8.865, 8.59, 17.964], [0.093, 3.676, 16.203], [1.81, 0.934, 17.791], [0.165, 6.156, 21.225], [2.222, 10.418, 14.452], [8.898, 4.653, 15.56], [0.113, 2.151, 17.517], [1.916, 8.82, 20.12], [7.164, 6.156, 21.225], [1.637, 9.001, 12.408], [8.917, 3.364, 18.087], [7.166, 7.409, 19.641], [0.151, 0.65, 15.907], [8.914, 8.82, 20.123], [5.374, 3.023, 17.928], [7.163, 4.685, 19.837], [5.412, 3.569, 20.127], [0.164, 9.935, 19.837], [8.913, 5.008, 21.652], [7.166, 0.904, 21.231], [7.162, 2.158, 19.649], [3.8, 8.486, 15.789], [0.165, 0.903, 21.231], [5.419, 10.257, 21.652], [1.914, 5.006, 21.654], [0.248, 10.196, 13.748], [1.648, 6.134, 17.334], [7.167, 9.937, 19.834], [5.416, 8.649, 18.0], [7.209, 7.017, 17.38], [7.289, 3.377, 16.022], [5.409, 2.201, 21.603], [7.171, 5.966, 15.479], [1.913, 7.449, 21.592], [0.089, 7.3, 17.522], [5.414, 7.452, 21.594], [3.663, 6.156, 21.223], [1.976, 4.513, 15.973], [3.661, 4.683, 19.834], [8.912, 10.255, 21.655], [8.916, 2.199, 21.603], [1.945, 9.997, 16.443], [3.565, 5.772, 15.902], [5.475, 9.624, 16.371], [1.912, 2.196, 21.605], [8.873, 9.986, 16.431], [5.412, 5.011, 21.649], [3.531, 2.117, 17.594], [5.451, 6.128, 17.559], [0.208, 1.521, 13.059], [1.912, 3.566, 20.13], [0.164, 7.408, 19.639], [3.665, 7.409, 19.639], [1.917, 10.254, 21.65], [7.188, 8.492, 15.921], [8.917, 7.45, 21.597], [4.003, 0.423, 16.646], [2.04, 8.584, 17.968], [0.164, 2.156, 19.648], [8.985, 0.94, 17.778], [4.426, 6.719, 13.183], [8.912, 3.568, 20.128], [3.604, 7.084, 17.382], [3.661, 2.157, 19.647], [5.417, 8.82, 20.12], [1.96, 3.422, 17.979], [3.667, 0.904, 21.23], [3.669, 9.936, 19.836], [9.0, 6.053, 17.387], [7.307, 2.21, 17.566], [0.164, 4.683, 19.837], [9.732, 6.251, 14.738], [2.873, 2.575, 13.481], [3.411, 3.028, 15.816], [9.759, 8.717, 12.456], [0.711, 6.525, 11.903], [8.318, 7.628, 13.953], [1.774, 4.215, 14.092], [5.415, 4.531, 15.73], [0.266, 8.694, 16.058], [3.562, 8.642, 13.397]]}, "run_times": ["melt and quench of 2 cells with the learned potential PET-MAD, 64 runs (154 atoms): 1,945 to 4,539 s each on 4 vCPUs (AMD EPYC, Intel Xeon).", "r²SCAN relaxation in VASP, 128 runs (154 atoms): 628 to 22,147 s each on 16 vCPUs (AMD EPYC, Intel Xeon).", "HSE06 single point in VASP, 4 runs (154 atoms): 990 to 1,889 s each on 16 vCPUs (AMD EPYC)."]}